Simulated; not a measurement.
{"material": "CuZn on diamond(111)", "family": "contacts to diamond", "design": {"semiconductor": "diamond", "face": "(111)", "contact": "CuZn", "termination": null}, "name": "CuZn on diamond(111)", "semiconductor": "diamond", "semiconductor_face": "(111)", "contact": "CuZn", "contact_structure": "relaxed from COD 9008814", "contact_space_group": "Pm-3m", "spin": "none, so any magnetic order is left out", "terminating_element": null, "segregated_element": null, "method": "Periodic cells of alternating semiconductor and contact, each with two interfaces and its own orientation of the contact, which takes the strain. The learned potential PET-MAD chose each cell's endings and arrangement. Our DFT code then relaxed all but the semiconductor's middle in r²SCAN (PAW, 480 eV). A barrier joins r²SCAN's Fermi level to the bulk's HSE06 band edges through the electrostatic potential in that middle, with spin–orbit coupling in the valence edge. It and the interface energy are means of the cell's two interfaces. The interface energy is against the bulk semiconductor and the strained contact, whose strain energy is the learned potential's, at the chemical potentials given, which are in the middle of any range that is left free, and against the pure element for any added atoms. That with no reservoir has each cell at the potentials that favour it least, of those that the two crystals allow. A relaxation has settled once its forces are under 0.12 eV/Å and the next step promises under 0.03 eV, or once they are under 0.35 eV/Å and two steps have gained under 0.03 eV.", "check_against_measurements": {"summary": "This method failed its comparison with measurements on such contacts. Against published hole barriers of 38 contacts on bare or terminated diamond, it was 0.62 eV off (root mean square), and 0.31 eV too high on average. The difference between two contacts or terminations was 0.66 eV off, which ties with the 0.67 eV of predicting none. Compounds and interface energies are unchecked. That comparison came before terminated faces were made to keep their order, and a rerun of most of those cases was no better. The calculated gap is 5.30 eV, against a measured 5.47 (as quoted by Baumann and Nemanich, Journal of Applied Physics 83, 2072, 1998). So these values are this method's, and aren't known to be a real contact's.", "properties": {}}, "notes": ["every interface is clean and at 0 K; the search lets the outer 3 to 4 Å of each crystal mix, which for a reactive metal can take up most or all of the contact, as that may be only 11 Å thick", "the search is short and can miss the lowest arrangement, and the barriers have no image lowering or band bending", "the k-mesh is shifted to leave out the zone's centre, so states at a band's very edge aren't sampled; a negative barrier means that the Fermi level lies in the band, and its size is rough", "VASP supplied the band edges' small steps from the k-mesh to the true extrema, and the spin–orbit shift"], "caution": "Some of these results are doubtful; see the notes after them.", "electron_barrier_eV": 4.76, "hole_barrier_eV": 0.53, "hse06_band_gap_eV": 5.3, "interface_energy_J_per_m2": 3.48, "interface_energy_with_no_reservoir_J_per_m2": 3.58, "values_are": "means over the cells", "cells_without_a_result": 0, "barrier_standard_error_eV": 0.1, "barrier_standard_error_is": "from the 0.14 eV by which such a contact's cells usually scatter", "chemical_potentials_against_the_elements_eV": {"C": 0.0, "Cu": -0.11, "Zn": -0.11}, "cells": [{"contact_face": "(111)", "contact_strains_percent": [5.6, 5.6], "area_angstrom2": 32.9, "formula": "C120Cu14Zn16", "electron_barrier_eV": 4.78, "hole_barrier_eV": 0.51, "interface_energy_J_per_m2": 3.06, "k_mesh": [6, 4, 1], "largest_force_eV_per_angstrom": 0.344, "relaxation_settled": true, "thickest_mixed_layer_angstrom": 0.0, "contact_atoms": 30, "contact_atoms_over_3.6_angstrom_from_the_semiconductors": 18, "structure_from_the_learned_potential": {"lattice_angstrom": [[0.0, 4.361, 0.0], [-7.553, 0.0, 0.0], [-3.818, 0.513, 31.714]], "species": ["Cu", "Cu", "Cu", "Cu", "Zn", "Zn", "Zn", "Zn", "C", "C", "C", "C", "C", "C", "C", "C", "C", "C", "C", "C", "C", "C", "C", "C", "C", "C", "C", "C", "C", "C", "C", "C", "C", "C", "C", "C", "C", "C", "C", "C", "C", "C", "C", "C", "C", "C", "C", "C", "C", "C", "C", "C", "C", "C", "C", "C", "C", "C", "C", "C", "C", "C", "C", "C", "C", "C", "C", "C", "C", "C", "C", "C", "C", "C", "C", "C", "C", "C", "C", "C", "C", "C", "C", "C", "C", "C", "C", "C", "C", "C", "C", "C", "C", "C", "C", "C", "C", "C", "C", "C", "C", "C", "C", "C", "C", "C", "C", "C", "C", "C", "C", "C", "C", "C", "C", "C", "C", "C", "C", "C", "C", "C", "C", "C", "C", "C", "C", "C", "Zn", "Zn", "Zn", "Zn", "Cu", "Cu", "Cu", "Cu", "Zn", "Zn", "Cu", "Cu", "Zn", "Zn", "Cu", "Cu", "Zn", "Zn", "Cu", "Cu", "Zn", "Zn"], "cartesian_positions_angstrom": [[0.004, 2.978, -14.659], [-3.773, 0.797, -14.658], [-6.297, 2.216, -12.637], [-2.521, 4.396, -12.636], [-5.035, 4.379, -12.555], [-1.258, 2.198, -12.558], [-0.02, 0.021, -12.543], [-3.796, 2.202, -12.543], [-6.29, 2.196, -10.529], [-2.512, 4.376, -10.528], [-1.242, 2.198, -10.496], [-5.035, 4.383, -10.488], [-7.54, 4.382, -10.488], [-3.765, 2.202, -10.493], [0.014, 2.927, -10.032], [-3.769, 0.744, -10.056], [-1.251, 0.737, -10.061], [-6.292, 0.749, -10.031], [-5.026, 2.925, -10.046], [-2.501, 2.922, -10.046], [-1.261, 0.74, -8.478], [-7.567, 2.934, -8.447], [-3.782, 0.75, -8.474], [-5.037, 2.93, -8.465], [-2.536, 2.924, -8.455], [-6.297, 0.757, -8.452], [-0.008, 1.476, -7.962], [-3.784, 3.664, -7.956], [-2.517, 1.46, -7.955], [-5.034, 1.481, -7.955], [-6.299, 3.659, -7.975], [-1.283, 3.654, -7.952], [0.011, 1.476, -6.43], [-2.51, 1.461, -6.414], [-5.026, 1.476, -6.413], [-3.773, 3.658, -6.42], [-6.276, 3.651, -6.428], [-1.259, 3.654, -6.408], [-5.026, 4.387, -5.903], [0.017, 4.385, -5.922], [-2.517, 0.014, -5.904], [-3.764, 2.199, -5.901], [-1.249, 2.195, -5.911], [-6.287, 2.2, -5.894], [-5.038, -0.009, -4.36], [-7.558, 0.003, -4.377], [-2.503, -0.014, -4.366], [-3.786, 2.162, -4.353], [-1.257, 2.177, -4.372], [-6.299, 2.174, -4.357], [-3.765, 0.702, -3.844], [-5.045, 2.9, -3.834], [-1.26, 0.731, -3.839], [-2.516, 2.894, -3.845], [-6.292, 0.723, -3.84], [-7.554, 2.91, -3.842], [-3.777, 0.727, -2.313], [-5.036, 2.907, -2.313], [-1.259, 0.727, -2.313], [-2.518, 2.907, -2.313], [-6.294, 0.727, -2.313], [-7.553, 2.907, -2.313], [-2.518, 1.454, -1.799], [-3.777, 3.634, -1.799], [0.0, 1.454, -1.799], [-1.259, 3.634, -1.799], [-5.036, 1.454, -1.799], [-6.294, 3.634, -1.799], [-2.518, 1.454, -0.257], [-3.777, 3.634, -0.257], [0.0, 1.454, -0.257], [-1.259, 3.634, -0.257], [-5.036, 1.454, -0.257], [-6.294, 3.634, -0.257], [-1.259, 2.18, 0.257], [-2.518, 4.361, 0.257], [-6.294, 2.18, 0.257], [0.0, 4.361, 0.257], [-3.777, 2.18, 0.257], [-5.036, 4.361, 0.257], [-1.259, 2.18, 1.799], [-2.518, 4.361, 1.799], [-6.294, 2.18, 1.799], [0.0, 4.361, 1.799], [-3.777, 2.18, 1.799], [-5.036, 4.361, 1.799], [0.0, 2.907, 2.313], [-1.259, 0.727, 2.313], [-5.036, 2.907, 2.313], [-6.294, 0.727, 2.313], [-2.518, 2.907, 2.313], [-3.777, 0.727, 2.313], [0.01, 2.921, 3.83], [-1.234, 0.752, 3.851], [-5.025, 2.927, 3.838], [-6.278, 0.747, 3.85], [-2.503, 2.927, 3.835], [-3.754, 0.745, 3.856], [-3.764, 3.644, 4.353], [-1.247, 3.649, 4.351], [-7.53, 1.48, 4.335], [-2.493, 1.486, 4.338], [-6.291, 3.647, 4.355], [-5.018, 1.475, 4.342], [-3.755, 3.628, 5.898], [-1.233, 3.662, 5.904], [-7.52, 1.462, 5.884], [-2.498, 1.471, 5.883], [-6.269, 3.63, 5.907], [-5.017, 1.46, 5.886], [-3.764, 2.176, 6.393], [-1.229, 2.191, 6.388], [-2.494, 4.377, 6.4], [-5.012, 4.368, 6.387], [-6.266, 2.186, 6.423], [0.038, 0.015, 6.409], [-3.802, 2.165, 7.956], [-2.544, 4.358, 7.984], [-6.297, 2.16, 7.993], [-0.02, -0.013, 7.984], [-1.272, 2.176, 7.975], [-5.059, 4.347, 7.967], [-2.545, 2.889, 8.409], [-6.315, 0.716, 8.445], [-7.562, 2.889, 8.417], [-3.81, 0.724, 8.429], [-5.043, 2.885, 8.449], [-1.274, 0.729, 8.465], [-0.002, 2.898, 10.475], [-3.778, 0.718, 10.486], [-6.293, 0.698, 10.505], [-2.515, 2.878, 10.489], [-5.015, 2.888, 10.569], [-1.238, 0.708, 10.569], [-4.986, -0.023, 12.578], [-1.211, 2.158, 12.574], [-6.26, 2.17, 12.625], [-2.483, -0.01, 12.625], [-3.757, 2.166, 12.627], [0.019, -0.015, 12.625], [-6.161, 0.563, 14.806], [-2.385, 2.744, 14.807], [-3.681, 0.569, 14.842], [-7.458, 2.749, 14.842], [-4.904, 2.763, 14.861], [-1.126, 0.582, 14.86], [-1.323, 3.473, 17.042], [-5.1, 1.292, 17.043], [-2.575, 1.303, 17.034], [-6.352, 3.483, 17.034]]}, "structure_relaxed_in_r2scan": {"lattice_angstrom": [[0.0, 4.361, 0.0], [-7.553, 0.0, 0.0], [-3.732, 0.569, 31.875]], "species": ["Cu", "Cu", "Cu", "Cu", "Zn", "Zn", "Zn", "Zn", "C", "C", "C", "C", "C", "C", "C", "C", "C", "C", "C", "C", "C", "C", "C", "C", "C", "C", "C", "C", "C", "C", "C", "C", "C", "C", "C", "C", "C", "C", "C", "C", "C", "C", "C", "C", "C", "C", "C", "C", "C", "C", "C", "C", "C", "C", "C", "C", "C", "C", "C", "C", "C", "C", "C", "C", "C", "C", "C", "C", "C", "C", "C", "C", "C", "C", "C", "C", "C", "C", "C", "C", "C", "C", "C", "C", "C", "C", "C", "C", "C", "C", "C", "C", "C", "C", "C", "C", "C", "C", "C", "C", "C", "C", "C", "C", "C", "C", "C", "C", "C", "C", "C", "C", "C", "C", "C", "C", "C", "C", "C", "C", "C", "C", "C", "C", "C", "C", "C", "C", "Zn", "Zn", "Zn", "Zn", "Cu", "Cu", "Cu", "Cu", "Zn", "Zn", "Cu", "Cu", "Zn", "Zn", "Cu", "Cu", "Zn", "Zn", "Cu", "Cu", "Zn", "Zn"], "cartesian_positions_angstrom": [[0.008, 2.988, -14.752], [-3.768, 0.807, -14.752], [-6.298, 2.202, -12.628], [-2.521, 4.382, -12.628], [-5.029, 4.368, -12.57], [-1.253, 2.187, -12.57], [-0.015, 0.006, -12.56], [-3.792, 2.187, -12.561], [-6.294, 2.178, -10.531], [-2.521, 4.36, -10.531], [-1.26, 2.177, -10.504], [-5.036, 4.361, -10.503], [-7.551, 4.355, -10.498], [-3.775, 2.184, -10.5], [0.002, 2.9, -10.056], [-3.776, 0.729, -10.061], [-1.26, 0.721, -10.063], [-6.295, 0.727, -10.06], [-5.038, 2.906, -10.058], [-2.515, 2.908, -10.059], [-1.259, 0.724, -8.483], [-7.55, 2.908, -8.475], [-3.772, 0.733, -8.48], [-5.04, 2.905, -8.478], [-2.52, 2.913, -8.475], [-6.299, 0.734, -8.475], [-0.006, 1.456, -7.969], [-3.782, 3.64, -7.979], [-2.512, 1.457, -7.974], [-5.035, 1.452, -7.972], [-6.293, 3.638, -7.972], [-1.258, 3.634, -7.971], [-0.003, 1.452, -6.421], [-2.519, 1.452, -6.427], [-5.037, 1.453, -6.424], [-3.778, 3.631, -6.431], [-6.298, 3.634, -6.423], [-1.261, 3.637, -6.423], [-5.036, 4.359, -5.917], [-0.002, 4.361, -5.907], [-2.523, -0.001, -5.912], [-3.777, 2.18, -5.914], [-1.263, 2.182, -5.915], [-6.296, 2.179, -5.912], [-5.032, -0.002, -4.374], [-7.55, -0.003, -4.362], [-2.517, -0.0, -4.369], [-3.776, 2.179, -4.37], [-1.259, 2.178, -4.371], [-6.291, 2.178, -4.368], [-3.776, 0.726, -3.854], [-5.033, 2.906, -3.855], [-1.258, 0.726, -3.855], [-2.517, 2.906, -3.856], [-6.289, 0.725, -3.855], [-7.552, 2.901, -3.856], [-3.777, 0.727, -2.313], [-5.036, 2.907, -2.313], [-1.259, 0.727, -2.313], [-2.518, 2.907, -2.313], [-6.294, 0.727, -2.313], [-7.553, 2.907, -2.313], [-2.518, 1.454, -1.799], [-3.777, 3.634, -1.799], [0.0, 1.454, -1.799], [-1.259, 3.634, -1.799], [-5.036, 1.454, -1.799], [-6.294, 3.634, -1.799], [-2.518, 1.454, -0.257], [-3.777, 3.634, -0.257], [0.0, 1.454, -0.257], [-1.259, 3.634, -0.257], [-5.036, 1.454, -0.257], [-6.294, 3.634, -0.257], [-1.259, 2.18, 0.257], [-2.518, 4.361, 0.257], [-6.294, 2.18, 0.257], [0.0, 4.361, 0.257], [-3.777, 2.18, 0.257], [-5.036, 4.361, 0.257], [-1.259, 2.18, 1.799], [-2.518, 4.361, 1.799], [-6.294, 2.18, 1.799], [0.0, 4.361, 1.799], [-3.777, 2.18, 1.799], [-5.036, 4.361, 1.799], [0.0, 2.907, 2.313], [-1.259, 0.727, 2.313], [-5.036, 2.907, 2.313], [-6.294, 0.727, 2.313], [-2.518, 2.907, 2.313], [-3.777, 0.727, 2.313], [-0.003, 2.91, 3.856], [-1.256, 0.731, 3.856], [-5.036, 2.911, 3.855], [-6.294, 0.727, 3.855], [-2.519, 2.91, 3.856], [-3.776, 0.728, 3.856], [-3.778, 3.636, 4.368], [-1.261, 3.638, 4.367], [-7.55, 1.457, 4.367], [-2.518, 1.456, 4.368], [-6.296, 3.635, 4.368], [-5.036, 1.456, 4.365], [-3.771, 3.637, 5.916], [-1.253, 3.63, 5.916], [-7.546, 1.457, 5.916], [-2.521, 1.447, 5.917], [-6.299, 3.631, 5.915], [-5.029, 1.452, 5.914], [-3.775, 2.184, 6.421], [-1.259, 2.173, 6.416], [-2.508, 4.357, 6.426], [-5.038, 4.356, 6.413], [-6.284, 2.18, 6.425], [-0.0, 0.004, 6.422], [-3.776, 2.18, 8.002], [-2.516, 4.36, 8.007], [-6.293, 2.18, 8.008], [-0.004, 0.001, 8.002], [-1.259, 2.176, 7.997], [-5.036, 4.36, 7.995], [-2.516, 2.906, 8.447], [-6.295, 0.724, 8.445], [-7.555, 2.907, 8.443], [-3.777, 0.725, 8.443], [-5.034, 2.908, 8.472], [-1.26, 0.726, 8.476], [0.002, 2.91, 10.504], [-3.774, 0.729, 10.504], [-6.284, 0.711, 10.513], [-2.507, 2.891, 10.513], [-5.017, 2.908, 10.57], [-1.241, 0.727, 10.571], [-4.984, -0.021, 12.693], [-1.208, 2.16, 12.693], [-6.247, 2.169, 12.726], [-2.47, -0.012, 12.727], [-3.724, 2.153, 12.693], [0.052, -0.027, 12.693], [-6.209, 0.677, 14.907], [-2.432, 2.857, 14.906], [-3.702, 0.676, 14.907], [-7.478, 2.857, 14.906], [-4.934, 2.857, 14.906], [-1.158, 0.676, 14.906], [-1.21, 3.548, 17.122], [-4.986, 1.368, 17.123], [-2.479, 1.374, 17.087], [-6.256, 3.554, 17.087]]}}, {"contact_face": "(100)", "contact_strains_percent": [5.6, 1.6], "area_angstrom2": 27.4, "formula": "C100Cu12Zn17", "electron_barrier_eV": 4.75, "hole_barrier_eV": 0.55, "interface_energy_J_per_m2": 3.89, "k_mesh": [6, 4, 1], "largest_force_eV_per_angstrom": 0.266, "relaxation_settled": true, "thickest_mixed_layer_angstrom": 0.0, "contact_atoms": 29, "contact_atoms_over_3.6_angstrom_from_the_semiconductors": 19, "structure_from_the_learned_potential": {"lattice_angstrom": [[0.0, 4.361, 0.0], [-6.294, -2.18, 0.0], [1.535, -1.585, 34.234]], "species": ["Zn", "Zn", "Zn", "Cu", "Cu", "Cu", "Zn", "Zn", "Zn", "Zn", "C", "C", "C", "C", "C", "C", "C", "C", "C", "C", "C", "C", "C", "C", "C", "C", "C", "C", "C", "C", "C", "C", "C", "C", "C", "C", "C", "C", "C", "C", "C", "C", "C", "C", "C", "C", "C", "C", "C", "C", "C", "C", "C", "C", "C", "C", "C", "C", "C", "C", "C", "C", "C", "C", "C", "C", "C", "C", "C", "C", "C", "C", "C", "C", "C", "C", "C", "C", "C", "C", "C", "C", "C", "C", "C", "C", "C", "C", "C", "C", "C", "C", "C", "C", "C", "C", "C", "C", "C", "C", "C", "C", "C", "C", "C", "C", "C", "C", "C", "C", "Zn", "Zn", "Zn", "Zn", "Cu", "Cu", "Cu", "Zn", "Zn", "Zn", "Cu", "Cu", "Cu", "Zn", "Zn", "Zn", "Cu", "Cu", "Cu"], "cartesian_positions_angstrom": [[-1.252, 3.576, -12.908], [-6.072, -0.749, -13.294], [-2.671, 1.415, -13.083], [-5.068, 1.444, -12.473], [-3.739, -0.742, -12.454], [-1.277, 0.705, -10.754], [-0.052, 2.891, -10.527], [-2.494, 2.889, -10.505], [-5.102, -1.459, -10.496], [-3.751, 0.722, -10.493], [-1.256, 0.736, -8.48], [-2.519, 2.917, -8.454], [-5.037, -1.444, -8.464], [0.002, 2.914, -8.468], [-3.777, 0.743, -8.464], [-1.253, 3.644, -8.013], [-3.78, -0.714, -7.996], [0.002, 1.464, -8.013], [-2.515, 1.46, -8.006], [-5.038, 1.464, -7.996], [-1.259, 3.642, -6.413], [-3.778, -0.725, -6.418], [-5.036, 1.455, -6.416], [-2.517, 1.45, -6.413], [-6.3, -0.72, -6.42], [-3.777, 2.183, -5.913], [-2.521, -0.001, -5.911], [-5.037, 0.0, -5.91], [-1.263, 2.184, -5.917], [0.001, 4.369, -5.915], [-2.518, 0.001, -4.367], [-5.038, 0.003, -4.363], [-3.777, 2.177, -4.369], [-1.263, 2.184, -4.369], [-6.295, -2.174, -4.366], [-5.032, -1.451, -3.856], [-2.523, 2.909, -3.855], [-3.776, 0.727, -3.854], [-0.005, 2.912, -3.855], [-1.263, 0.73, -3.855], [-5.036, -1.454, -2.313], [-2.518, 2.907, -2.313], [-3.777, 0.727, -2.313], [0.0, 2.907, -2.313], [-1.259, 0.727, -2.313], [-3.777, -0.727, -1.799], [-1.259, 3.634, -1.799], [-2.518, 1.454, -1.799], [-5.036, 1.454, -1.799], [0.0, 1.454, -1.799], [-3.777, -0.727, -0.257], [-1.259, 3.634, -0.257], [-2.518, 1.454, -0.257], [-5.036, 1.454, -0.257], [0.0, 1.454, -0.257], [-2.518, 0.0, 0.257], [0.0, 4.361, 0.257], [-1.259, 2.18, 0.257], [-3.777, 2.18, 0.257], [-5.036, 0.0, 0.257], [-2.518, 0.0, 1.799], [0.0, 4.361, 1.799], [-1.259, 2.18, 1.799], [-3.777, 2.18, 1.799], [-5.036, 0.0, 1.799], [-1.259, 0.727, 2.313], [-5.036, -1.454, 2.313], [0.0, 2.907, 2.313], [-2.518, 2.907, 2.313], [-3.777, 0.727, 2.313], [-1.257, 0.719, 3.856], [-5.035, -1.455, 3.854], [-0.005, 2.901, 3.852], [-2.52, 2.905, 3.859], [-3.776, 0.721, 3.852], [-2.516, 1.447, 4.362], [-3.779, -0.728, 4.371], [-1.259, 3.629, 4.371], [-6.295, -0.729, 4.367], [-5.037, 1.449, 4.363], [-2.517, 1.44, 5.903], [-3.775, -0.732, 5.91], [-0.001, 1.448, 5.906], [-1.26, 3.629, 5.911], [-5.038, 1.444, 5.905], [-1.262, 2.173, 6.417], [-2.518, -0.009, 6.423], [0.0, -0.003, 6.42], [-3.776, 2.173, 6.416], [-5.035, -0.009, 6.423], [-1.256, 2.176, 7.961], [-2.52, -0.011, 7.968], [-6.294, -2.188, 7.964], [-3.778, 2.166, 7.969], [-5.039, -0.012, 7.971], [-0.002, 2.902, 8.462], [-1.259, 0.723, 8.466], [-2.519, 2.895, 8.469], [-5.033, -1.463, 8.472], [-3.779, 0.709, 8.472], [0.001, 2.897, 10.031], [-1.264, 0.716, 10.043], [-5.029, -1.47, 10.056], [-2.518, 2.889, 10.061], [-3.774, 0.711, 10.063], [-5.035, 1.438, 10.506], [0.001, 1.444, 10.501], [-2.519, 1.438, 10.516], [-1.257, 3.622, 10.507], [-3.773, -0.746, 10.54], [-6.266, -0.735, 12.523], [-1.313, 3.613, 12.548], [-4.999, 1.437, 12.544], [-2.548, 1.425, 12.603], [-3.772, -0.767, 12.748], [-6.259, -2.133, 14.537], [-1.282, 2.21, 14.6], [-5.09, 0.028, 14.721], [-2.391, -0.01, 15.004], [-3.833, 2.194, 15.264], [-6.267, 1.117, 16.688], [-4.025, -0.146, 16.914], [-1.975, 1.646, 16.873], [-6.135, -1.033, 17.97], [-4.031, 1.978, 18.178], [-1.964, -0.528, 18.153], [-6.152, 1.135, 19.207], [-4.075, -0.215, 19.442], [-1.86, 1.642, 19.45]]}, "structure_relaxed_in_r2scan": {"lattice_angstrom": [[0.0, 4.361, 0.0], [-6.294, -2.18, 0.0], [2.361, -1.148, 34.231]], "species": ["Zn", "Zn", "Zn", "Cu", "Cu", "Cu", "Zn", "Zn", "Zn", "Zn", "C", "C", "C", "C", "C", "C", "C", "C", "C", "C", "C", "C", "C", "C", "C", "C", "C", "C", "C", "C", "C", "C", "C", "C", "C", "C", "C", "C", "C", "C", "C", "C", "C", "C", "C", "C", "C", "C", "C", "C", "C", "C", "C", "C", "C", "C", "C", "C", "C", "C", "C", "C", "C", "C", "C", "C", "C", "C", "C", "C", "C", "C", "C", "C", "C", "C", "C", "C", "C", "C", "C", "C", "C", "C", "C", "C", "C", "C", "C", "C", "C", "C", "C", "C", "C", "C", "C", "C", "C", "C", "C", "C", "C", "C", "C", "C", "C", "C", "C", "C", "Zn", "Zn", "Zn", "Zn", "Cu", "Cu", "Cu", "Zn", "Zn", "Zn", "Cu", "Cu", "Cu", "Zn", "Zn", "Zn", "Cu", "Cu", "Cu"], "cartesian_positions_angstrom": [[-1.246, 3.569, -12.679], [-6.199, -0.899, -13.302], [-2.587, 1.478, -12.862], [-5.068, 1.374, -12.617], [-3.74, -0.712, -12.634], [-1.255, 0.73, -10.616], [-0.016, 2.921, -10.497], [-2.49, 2.897, -10.494], [-5.068, -1.452, -10.568], [-3.761, 0.713, -10.511], [-1.262, 0.727, -8.473], [-2.52, 2.903, -8.443], [-5.038, -1.453, -8.443], [-0.002, 2.905, -8.445], [-3.781, 0.723, -8.449], [-1.259, 3.636, -8.0], [-3.777, -0.732, -7.992], [-0.003, 1.454, -8.014], [-2.521, 1.447, -7.999], [-5.039, 1.454, -7.991], [-1.262, 3.632, -6.422], [-3.777, -0.727, -6.417], [-5.036, 1.455, -6.414], [-2.521, 1.447, -6.418], [-6.3, -0.726, -6.421], [-3.776, 2.183, -5.913], [-2.519, -0.006, -5.914], [-5.036, -0.003, -5.915], [-1.265, 2.178, -5.912], [-0.006, 4.362, -5.913], [-2.522, -0.002, -4.37], [-5.036, -0.002, -4.367], [-3.777, 2.18, -4.369], [-1.258, 2.18, -4.364], [-6.295, -2.176, -4.364], [-5.033, -1.454, -3.852], [-2.519, 2.906, -3.856], [-3.777, 0.728, -3.854], [0.001, 2.909, -3.855], [-1.265, 0.726, -3.855], [-5.036, -1.454, -2.313], [-2.518, 2.907, -2.313], [-3.777, 0.727, -2.313], [0.0, 2.907, -2.313], [-1.259, 0.727, -2.313], [-3.777, -0.727, -1.799], [-1.259, 3.634, -1.799], [-2.518, 1.454, -1.799], [-5.036, 1.454, -1.799], [0.0, 1.454, -1.799], [-3.777, -0.727, -0.257], [-1.259, 3.634, -0.257], [-2.518, 1.454, -0.257], [-5.036, 1.454, -0.257], [0.0, 1.454, -0.257], [-2.518, 0.0, 0.257], [0.0, 4.361, 0.257], [-1.259, 2.18, 0.257], [-3.777, 2.18, 0.257], [-5.036, 0.0, 0.257], [-2.518, 0.0, 1.799], [0.0, 4.361, 1.799], [-1.259, 2.18, 1.799], [-3.777, 2.18, 1.799], [-5.036, 0.0, 1.799], [-1.259, 0.727, 2.313], [-5.036, -1.454, 2.313], [0.0, 2.907, 2.313], [-2.518, 2.907, 2.313], [-3.777, 0.727, 2.313], [-1.263, 0.726, 3.855], [-5.036, -1.448, 3.855], [0.005, 2.905, 3.855], [-2.521, 2.909, 3.854], [-3.778, 0.726, 3.855], [-2.521, 1.456, 4.369], [-3.777, -0.726, 4.372], [-1.257, 3.632, 4.366], [-6.299, -0.728, 4.369], [-5.035, 1.459, 4.368], [-2.517, 1.45, 5.912], [-3.779, -0.723, 5.913], [-0.005, 1.455, 5.91], [-1.257, 3.635, 5.908], [-5.036, 1.455, 5.911], [-1.263, 2.184, 6.424], [-2.517, -0.004, 6.424], [-0.0, 0.004, 6.424], [-3.775, 2.183, 6.419], [-5.04, 0.0, 6.425], [-1.259, 2.182, 7.971], [-2.522, 0.003, 7.97], [-6.296, -2.18, 7.97], [-3.774, 2.179, 7.968], [-5.036, -0.004, 7.973], [0.0, 2.91, 8.47], [-1.261, 0.729, 8.472], [-2.52, 2.91, 8.475], [-5.032, -1.458, 8.477], [-3.781, 0.726, 8.477], [0.003, 2.906, 10.044], [-1.26, 0.727, 10.046], [-5.034, -1.45, 10.062], [-2.514, 2.906, 10.061], [-3.778, 0.725, 10.064], [-5.039, 1.457, 10.499], [-0.004, 1.455, 10.507], [-2.515, 1.452, 10.502], [-1.251, 3.636, 10.504], [-3.772, -0.731, 10.531], [-6.247, -0.712, 12.553], [-1.29, 3.643, 12.566], [-4.99, 1.472, 12.582], [-2.532, 1.463, 12.591], [-3.762, -0.716, 12.683], [-6.313, -2.118, 14.646], [-1.292, 2.23, 14.673], [-5.108, 0.016, 14.762], [-2.506, -0.001, 14.859], [-3.844, 2.16, 15.466], [-6.182, 1.1, 16.815], [-3.968, -0.122, 16.94], [-1.814, 1.33, 16.884], [-6.034, -1.038, 18.142], [-3.956, 1.991, 18.188], [-1.918, -0.831, 18.16], [-6.148, 1.103, 19.39], [-3.947, -0.107, 19.426], [-1.805, 1.308, 19.479]]}}], "notes_on_the_results": {"notes": ["at hole barriers under 0.59 eV the Fermi level is inside r²SCAN's own valence band, whose holes may hold the barrier up", "the search could add or remove atoms at the chemical potentials given, as if from a reservoir, and the interface energy includes what that gained; had the two crystals been their only source, with pure elements left over, the same cells would give 3.58 J/m², or less if those elements reacted in turn", "in cell 1 the thin contact has sheared, changed its structure or lost its order, as most atoms in its middle have left its crystal's sites, and the interface energy includes what that gained"]}, "run_times": ["structure search with the learned potential PET-MAD, 4 runs (129 to 184 atoms): 638 to 1,363 s each on 16 vCPUs (AMD EPYC, Intel Xeon).", "r²SCAN relaxation in our DFT code, 2 runs (129 to 150 atoms): 306 to 310 s each on 16 vCPUs (AMD EPYC, Intel Xeon).", "r²SCAN single point in our DFT code (150 atoms): 488 s on 16 vCPUs (Intel Xeon).", "r²SCAN single point in our DFT code (129 atoms): 96 s on 16 vCPUs (Intel Xeon)."]}